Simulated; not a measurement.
{"formula": "Cr2IrN", "space_group": "R3m", "property": "magnetocrystalline anisotropy and orbital moments", "method": {"name": "r²SCAN with spin–orbit coupling, in the projected form, by second variation, summed by tetrahedra, without the spins' canting", "program": "dft", "known_error": "On 20 ferromagnetic metals in our tests, given their measured structures and orders, it had the measured easy direction for 16 and the anisotropy constant within a factor of two for 10, but another order can reverse its sign. r²SCAN has no unique form for spins that can tilt. On 60 random magnets with small cells, in the DFT code but with smearing, older PAW data and coarser k-meshes, the spin–orbit part in its multicollinear form, which we trust less, differed from the projected form's by a median of 21%, and had the other sign for 6."}, "notes": ["With so heavy an element, second variation can be a third off a self-consistent result.", "The anisotropy is for 0 K, and includes the dipolar energy. We haven't tested the orbital moments against measurements.", "The remaining notes are on the crystal's structure and ground state.", "r²SCAN can give a metal moments that are too large, or that the real one lacks, and can choose the wrong order."], "caution": "The crystal's structure or ground state is in some doubt; see the notes after the results.", "structure": {"cell": {"a": 2.767, "c": 20.135}, "sites": [["Cr", "3a", 0, 0, 0], ["Cr", "3a", 0, 0, 0.2121], ["Ir", "3a", 0, 0, 0.4405], ["N", "3a", 0, 0, 0.6048]], "relaxed_in": "r²SCAN", "starting_structure": "a calculated one from the Alexandria database"}, "values": {"anisotropy_constant_MJ_per_m3": 1.41, "anisotropy_energy_meV_per_magnetic_atom": 0.2, "easy_axis": "[1 0.50 0.07]", "hard_axis": "[1 0.50 −0.21]", "direction_is_clear_of_the_k_point_error": true, "orbital_moments_μB": {"spins along [1 0.50 0.07]": {"Cr1": 0.017, "Cr2": 0.012, "Ir": 0.002}, "spins along b": {"Cr1": 0.025, "Cr2": 0.009, "Ir": 0.025}}}, "ground_state": {"method": "r²SCAN", "program": "dft", "energy_above_hull_meV_per_atom": 110, "magnetic_order": "antiferromagnetic"}, "notes_on_the_results": {"notes": ["In the calculated order, spins are opposed in 2/3 of the Cr1–Cr1 pairs at 2.77 Å and in 2/3 of the Cr2–Cr2 pairs at 2.77 Å. An element's sites are numbered as they come in the structure. The real crystal's pattern can be another.", "Spin–orbit coupling is added to the collinear state by second variation. In r²SCAN the spin moments within atomic spheres are Cr1 ±2.21, Cr2 ±1.84, Ir ±0.05 μB.", "The easiest direction is [1 0.50 0.07]. Spins along b cost 0.196 meV per magnetic atom more, and along [1 0.50 −0.21], the hardest, 1.054. The barrier between the first two is K = 1.41 MJ/m³, to within about 0.07 from the k-points and how they are summed. The order has less symmetry than the crystal, and this is for the domain whose spins are reversed by the shortest step along [110] and kept by that along b.", "In meV per magnetic atom, the energy along b less that along [1 0.50 0.07] is made of +0.128 from spin–orbit coupling in second variation with smearing, +0.020 from removing the smearing and +0.048 from the dipolar fields between the atoms (without a sample's shape). Half the change in each element's spin–orbit energy is Cr −0.036, Ir +0.222, N +0.000. That splits what two elements cause together equally between them, and would add up to the first part if second order were exact. Here the shares add up to +0.186, which is far from it, so they are at best a rough guide to which element causes the anisotropy.", "Orbital moments are means over a site's atoms, projected on orthogonalised (Löwdin) atomic orbitals, in second variation, and positive where parallel to the atom's spin.", "The dipolar part is summed over the spin density of the run without spin–orbit coupling. It leaves out each atom's field on itself, taking an atom to be all the points that lie nearest to it. With touching spheres as the atoms, it would be +0.047 meV per magnetic atom, in place of +0.048.", "In its projected form, r²SCAN sees the spin density only along the direction that is being tested, so a tilt of the spins away from that direction has no exchange field. Symmetry lets the spins cant when they lie along some of these directions. The projected form leaves out the energy of that canting, which can exceed the whole anisotropy, and reverse its sign.", "The finest k-mesh has 6,561 points. The directions' energies are summed on it by tetrahedra, which have no smearing but converge more slowly with the k-mesh. The density, the spin and orbital moments and the elements' shares have a Gaussian smearing of 0.1 eV. The PAW data and the cutoff, of 627 eV, are the defaults of the DFT code.", "The remaining notes are on the crystal's structure and ground state.", "In its magnetic order, a distortion strains the crystal by up to 0.6% and shifts atoms by up to 0.08 Å, which is averaged out in the structure that is given."]}, "run_times": {"this_property": ["r²SCAN single point (16 atoms, 243 k-points, spin-polarised): 22 s on 16 vCPUs (Intel Xeon).", "NumPy and SciPy, dipolar sum over the spin density: 3 s on 16 vCPUs (Intel Xeon).", "r²SCAN single point with force-theorem magnetic anisotropy, continued from the converged state, 2 runs (16 atoms, 243 k-points, spin-polarised): 8.2 min (1,944-point k-mesh for the non-self-consistent bands) and 22 min (6,561-point k-mesh for the non-self-consistent bands) on 16 vCPUs (Intel Xeon).", "Together these used 8.3 vCPU-hours."]}}